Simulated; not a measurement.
{"formula": "TiSnBi", "space_group": "Fddd", "property": "plasma frequency and Fermi velocity", "method": {"name": "r²SCAN", "program": "The DFT code and BoltzTraP2 26.3.1", "known_error": "In our tests on 28 metals, its plasma frequencies missed the measured ones by 13% in the median and were mostly too high, most of all in the magnets Fe and FeSn, at 1.7 and 2.6 times the measured."}, "notes": ["BoltzTraP2 interpolated the bands from 903 irreducible k-points. The sums over the Fermi surface are at 300 K, without spin–orbit coupling. The plasma frequency is Drude's, unscreened. All electrons are taken to have one mean free path λ, which isn't calculated. Correlations that make electrons heavier are left out."], "structure": {"origin_choice": 2, "cell": {"a": 5.66, "b": 9.977, "c": 19.67}, "sites": [["Ti", "16g", 0.125, 0.125, 0.2522], ["Sn", "16f", 0.125, 0.2908, 0.125], ["Bi", "16g", 0.125, 0.125, 0.5453]], "relaxed_in": "r²SCAN", "starting_structure": "a calculated one from the Alexandria database"}, "values": {"plasma_frequency_eV": 3.14, "rms_fermi_velocity_1e5_m_per_s": 4.36, "resistivity_times_mean_free_path_1e-16_ohm_m2": 23.7, "lowest_plasma_frequency_eV": 2.72, "highest_plasma_frequency_eV": 3.35, "resistivity_times_mean_free_path_along_best_axis_1e-16_ohm_m2": 20.7, "resistivity_times_mean_free_path_along_worst_axis_1e-16_ohm_m2": 31.6}, "ground_state": {"method": "r²SCAN", "program": "dft", "energy_above_hull_meV_per_atom": 43, "magnetic_order": "none"}, "notes_on_the_results": {"notes": ["The plasma frequency is 3.35 eV along a, 3.31 along b and 2.72 along c, with a root mean square of 3.14. On their own k-mesh, these sums have 0.46 states per eV and atom at the Fermi level.", "The resistivity times λ is 20.7 × 10⁻¹⁶ Ω m² along b, 21.4 along a and 31.6 along c, with a harmonic mean of 23.7."]}, "run_times": {"this_property": ["r²SCAN single point with band energies, 7 runs (12 atoms, 160 k-points): from 11 s (bands at 65 k-points) to 51 s (bands at 903 k-points) on 16 vCPUs (AMD EPYC), summing to 3.3 min.", "BoltzTraP2, band interpolation and Boltzmann transport, 4 runs (12 atoms, 6 bands): from 5 s (65 irreducible k-points) to 10 s (903 irreducible k-points) on 4 vCPUs (AMD EPYC), summing to 27 s.", "Together these used 55 vCPU-minutes."]}}